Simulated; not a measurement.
{"formula": "Ag2Mn3(P2O7)2", "space_group": "P-1", "property": "band gap and magnetic moments under pressure", "method": {"name": "r²SCAN+U (U = 1.7 eV on Mn), from cells of slightly less and more volume with the shape and atoms relaxed, at 0 K", "program": "dft", "known_error": "In our tests of r²SCAN on nine mostly stiff crystals without moments, the gap's dE/d ln V was on average 1.0 eV from the measured one and its dE/dP 7 meV per GPa, though a soft crystal's error per GPa can be many times that, and those tests say nothing of a magnet's slopes."}, "notes": ["The remaining notes are on the crystal's structure and ground state.", "In our tests on oxides of divalent Mn or Ni, the gap in r²SCAN with a U was mostly too narrow, by up to 1.8 eV.", "r²SCAN+U can choose the wrong magnetic order, or give one to a crystal that really has none."], "caution": "Some of these results are doubtful; see the notes after them.", "structure": {"cell": {"a": 5.401, "b": 6.603, "c": 16.377, "alpha": 80.62, "beta": 81.73, "gamma": 72.74}, "sites": [["Ag", "2i", 0.082, 0.2785, 0.3711], ["Ag", "2i", 0.3876, 0.7396, 0.5227], ["Mn", "2i", 0.2404, 0.0326, 0.1633], ["Mn", "2i", 0.3344, 0.7105, 0.9253], ["Mn", "2i", 0.4833, 0.3736, 0.6937], ["P", "2i", 0.0874, 0.237, 0.583], ["P", "2i", 0.1257, 0.557, 0.1801], ["P", "2i", 0.222, 0.2178, 0.9603], ["P", "2i", 0.3319, 0.9056, 0.7195], ["O", "2i", 0.0188, 0.6762, 0.0938], ["O", "2i", 0.0788, 0.1585, 0.044], ["O", "2i", 0.1096, 0.0532, 0.6626], ["O", "2i", 0.0959, 0.472, 0.7566], ["O", "2i", 0.1741, 0.8578, 0.801], ["O", "2i", 0.1902, 0.1235, 0.5061], ["O", "2i", 0.2026, 0.6492, 0.4108], ["O", "2i", 0.2558, 0.3784, 0.5937], ["O", "2i", 0.2746, 0.6996, 0.2038], ["O", "2i", 0.3107, 0.3445, 0.1581], ["O", "2i", 0.368, 0.3803, 0.964], ["O", "2i", 0.3936, 0.0244, 0.9202], ["O", "2i", 0.4658, 0.7115, 0.6735], ["O", "2i", 0.4772, 0.9684, 0.2742]], "relaxed_in": "r²SCAN+U (U = 1.7 eV on Mn)", "starting_structure": "a measured one from the Crystallography Open Database"}, "values": {"gap_slope_with_pressure_meV_per_GPa": null, "gap_slope_with_log_volume_eV": null, "least_direct_gap_slope_with_log_volume_eV": null, "log_moment_slope_with_log_volume": 0.03, "hydrostatic_bulk_modulus_GPa": 99.8}, "ground_state": {"method": "r²SCAN+U", "program": "dft", "energy_above_hull_meV_per_atom": 0, "band_gap_eV": 2.38, "magnetic_order": "antiferromagnetic"}, "notes_on_the_results": {"notes": ["With 2% less and more volume (steps of 0.02 in ln V), and the shape and atoms relaxed, in the same magnetic order, the pressure changes by +2.13 and −1.87 GPa, which is a bulk modulus of 99.8 GPa. Each 1% of volume changes a by 0.33%, b by 0.26% and c by 0.41%, and the angles too.", "The r²SCAN+U gap changes by +34 meV when squeezed and by −48 meV when stretched. Those make no single slope. The squeezed side alone gives a dE/d ln V of −1.72 eV and the stretched side −2.39, and neither counts as a result.", "The least direct gap changes by +32 meV when squeezed and by −47 meV when stretched. Those make no single slope. The squeezed side alone gives a dE/d ln V of −1.61 eV and the stretched side −2.37, and neither counts as a result.", "The integral of the spin density's size, which is 0.65 μB per atom, changes by −0.06% when squeezed and by +0.05% when stretched, so d ln m/d ln V is 0.03."]}, "run_times": {"this_property": ["r²SCAN+U relaxation in a fixed cell, 11 runs (92 atoms, 40 k-points, spin-polarised): from 4.2 min (6 steps) to 7.1 min (9 steps) on 16 vCPUs, summing to 63 min.", "r²SCAN+U single point with band energies, 3 runs (92 atoms, 40 k-points, bands at 47 k-points, spin-polarised): 3.2 to 3.9 min each on 16 vCPUs (AMD EPYC), summing to 11 min.", "Together these used 20 vCPU-hours."]}}